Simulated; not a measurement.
{"formula": "LaRhAs", "space_group": "P-6m2", "property": "Bader charges", "method": {"name": "r²SCAN, with Bader's analysis of the density", "program": "our DFT code", "known_error": "In our tests on over 100 crystals, our DFT code's and VASP's mean charges of an element differed by 0.01 e in the median, and by about 0.3 e at most, in perchlorates, where our DFT code's match a calculation with all the electrons."}, "notes": ["A Bader charge is not an oxidation state: in a salt it's usually smaller, and in an alloy it also counts how the atoms share the space.", "Our own script averages the atoms' charges, and gives any maximum of the density on a bond between two like atoms of a non-metal or metalloid to those atoms.", "Electrons between the atoms, as in an electride, count as an atom's unless the density has a maximum there."], "structure": {"cell": {"a": 4.277, "c": 4.18}, "sites": [["La", "1a", 0, 0, 0], ["Rh", "1d", "1/3", "2/3", 0.5], ["As", "1f", "2/3", "1/3", 0.5]], "relaxed_in": "r²SCAN", "starting_structure": "a calculated one from the Alexandria database"}, "values": {"mean_charges_e": {"La": 1.63, "Rh": -0.8, "As": -0.83}, "mean_basin_volumes_Å3": {"La": 21.4, "Rh": 22.2, "As": 22.6}}, "ground_state": {"method": "r²SCAN", "program": "our DFT code", "energy_above_hull_meV_per_atom": 34, "magnetic_order": "none"}, "notes_on_the_results": {"notes": ["The remaining notes are on the crystal's structure and ground state.", "The crystal lies 34 meV per atom above another structure of this formula, a measured one (COD 1532308) in space group I4_1md."]}, "run_times": {"this_property": ["Our DFT code, r²SCAN single point with Bader charges (3 atoms, 16×16×16 k-mesh): 29 s on 4 vCPUs (Intel Xeon)."]}}